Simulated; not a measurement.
{"formula": "Ag2CO3", "space_group": "P2_1/m", "property": "electric field gradients and quadrupole couplings", "method": {"name": "r²SCAN", "program": "dft", "known_error": "In our tests on 74 crystals, 83 quadrupole couplings of various elements lay typically 10% from the measured ones, and within 25% four times in five, though small ones can be far off."}, "notes": ["The gradients are for atoms at rest. Vzz is the tensor's principal value of largest size. A coupling is the size of eQVzz/h, for the isotope's tabulated quadrupole moment Q (Stone, IAEA, INDC(NDS)-0833, 2021). A site's number counts its element's sites in the structure's order.", "The remaining notes are on the crystal's structure and ground state.", "r²SCAN puts Cu's and Ag's filled d levels too high, so such a compound's gap is typically 0.8 to 1.5 eV too narrow, and can close."], "values": {"sites": {"Ag": {"Vzz_1e21_V_per_m2": -10.4, "asymmetry": 0.79}, "C": {"Vzz_1e21_V_per_m2": 2.63, "asymmetry": 0.15}, "O1": {"Vzz_1e21_V_per_m2": 13.0, "asymmetry": 0.26, "Vzz_axis": "towards a neighbouring C", "isotope": "17O", "quadrupole_coupling_size_MHz": 8.06, "highest_NQR_line_MHz": 2.39}, "O2": {"Vzz_1e21_V_per_m2": 12.4, "asymmetry": 0.54, "Vzz_axis": "towards a neighbouring C", "isotope": "17O", "quadrupole_coupling_size_MHz": 7.67, "highest_NQR_line_MHz": 2.19}}}, "structure": {"cell": {"a": 3.181, "b": 9.642, "c": 4.904, "beta": 93.62}, "sites": [["Ag", "4f", 0.236, 0.0716, 0.2007], ["C", "2e", 0.797, 0.25, 0.7148], ["O", "2e", 0.9738, 0.25, 0.9603], ["O", "4f", 0.2906, 0.6348, 0.4068]], "relaxed_in": "r²SCAN", "starting_structure": "a measured one from the Crystallography Open Database"}, "ground_state": {"method": "r²SCAN", "program": "dft", "energy_above_hull_meV_per_atom": 0, "magnetic_order": "none"}, "notes_on_the_results": {"notes": ["By Löwdin's projections, O1's p orbital along the axis of Vzz holds 1.43 electrons, and the two across it 1.74 each on average; O2's p orbital along the axis of Vzz holds 1.44 electrons, and the two across it 1.74 each on average. These counts move charge from anions to cations, so they compare only between sites with like neighbours, and to about 0.03 electron. They can explain a change of tens of percent in a gradient, but no smaller one."]}, "run_times": {"this_property": ["r²SCAN single point with electric field gradients (12 atoms, 252 k-points): 25 s on 4 vCPUs (AMD EPYC).", "r²SCAN single point (12 atoms, 252 k-points): 13 s on 4 vCPUs (AMD EPYC).", "Together these used 2.5 vCPU-minutes."]}}